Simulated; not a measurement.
{"formula": "CsSrHoCl6", "space_group": "P312", "property": "Bader charges", "method": {"name": "r²SCAN+rVV10, with Bader's analysis of the density", "program": "our DFT code", "known_error": "In our tests on ten compounds of lanthanides with 4f in the core, our DFT code's charge on the lanthanide was 0.03 to 0.08 e higher than VASP's, and no other element's differed by more."}, "notes": ["A Bader charge is not an oxidation state: in a salt it's usually smaller, and in an alloy it also counts how the atoms share the space.", "Our own script averages the atoms' charges, and gives any maximum of the density on a bond between two like atoms of a non-metal or metalloid to those atoms.", "The remaining notes are on the crystal's structure and ground state.", "Ho is calculated as trivalent, with its 4f electrons held in the core, so their moment and levels are left out. Its PAW file is pslibrary's, regenerated with an added f projector that was set by agreement with VASP.", "The gap in r²SCAN+rVV10 is usually too narrow, but the 4f levels that are left out, above all Pr's and Tb's, can really lie inside a wide gap, and make the real one narrower still."], "structure": {"cell": {"a": 7.308, "c": 7.082}, "sites": [["Cs", "1a", 0, 0, 0], ["Sr", "1d", "1/3", "2/3", 0.5], ["Ho", "1f", "2/3", "1/3", 0.5], ["Cl", "6l", 0.3931, 0.0258, 0.7163]], "relaxed_in": "r²SCAN+rVV10", "starting_structure": "a calculated one from the Alexandria database"}, "values": {"mean_charges_e": {"Cs": 0.9, "Sr": 1.63, "Ho": 2.13, "Cl": -0.78}, "mean_basin_volumes_Å3": {"Cs": 39.9, "Sr": 19.0, "Ho": 14.7, "Cl": 37.1}}, "ground_state": {"method": "r²SCAN+rVV10", "program": "our DFT code", "energy_above_hull_meV_per_atom": 63, "magnetic_order_without_4f_moments": "none"}, "notes_on_the_results": {"notes": ["The basins leave out 10% of the cell, where the density is under 0.001 electrons per bohr³."]}, "run_times": {"this_property": ["Our DFT code, r²SCAN+rVV10 single point with Bader charges (9 atoms, 150 k-points): 29 s on 4 vCPUs (Intel Xeon)."]}}